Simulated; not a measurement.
{"formula": "Y3Mg3PdPtCu", "space_group": "P-6", "property": "plasma frequency and Fermi velocity", "method": {"name": "r²SCAN", "program": "The DFT code and BoltzTraP2 26.3.1", "known_error": "In our tests on 28 metals, its plasma frequencies missed the measured ones by 13% in the median and were mostly too high, most of all in the magnets Fe and FeSn, at 1.7 and 2.6 times the measured."}, "notes": ["BoltzTraP2 interpolated the bands from 884 irreducible k-points. The sums over the Fermi surface are at 300 K, without spin–orbit coupling. The plasma frequency is Drude's, unscreened. All electrons are taken to have one mean free path λ, which isn't calculated. Correlations that make electrons heavier are left out."], "structure": {"cell": {"a": 7.487, "c": 3.956}, "sites": [["Y", "3j", 0.0846, 0.3389, 0], ["Mg", "3k", 0.4246, 0.3338, 0.5], ["Pd", "1b", 0, 0, 0.5], ["Pt", "1d", "1/3", "2/3", 0.5], ["Cu", "1e", "2/3", "1/3", 0]], "relaxed_in": "r²SCAN", "starting_structure": "a calculated one from the Open Quantum Materials Database"}, "values": {"plasma_frequency_eV": 3.59, "rms_fermi_velocity_1e5_m_per_s": 3.72, "resistivity_times_mean_free_path_1e-16_ohm_m2": 15.9, "lowest_plasma_frequency_eV": 2.79, "highest_plasma_frequency_eV": 4.81, "resistivity_times_mean_free_path_along_best_axis_1e-16_ohm_m2": 8.83, "resistivity_times_mean_free_path_along_worst_axis_1e-16_ohm_m2": 26.7}, "ground_state": {"method": "r²SCAN", "program": "dft", "energy_above_hull_meV_per_atom": 0, "magnetic_order": "none"}, "notes_on_the_results": {"notes": ["The plasma frequency is 2.79 eV in the ab plane and 4.81 along c, with a root mean square of 3.59. On their own k-mesh, these sums have 0.76 states per eV and atom at the Fermi level.", "The resistivity times λ is 26.7 × 10⁻¹⁶ Ω m² in the ab plane and 8.83 along c, with a harmonic mean of 15.9."]}, "run_times": {"this_property": ["r²SCAN single point with band energies (9 atoms, 270 k-points, bands at 63 k-points): 31 s on 4 vCPUs (AMD EPYC).", "r²SCAN single point with band energies, 6 runs (9 atoms, 270 k-points): from 8 s (bands at 126 k-points) to 29 s (bands at 320 k-points) on 16 vCPUs (AMD EPYC), summing to 2.2 min.", "BoltzTraP2, band interpolation and Boltzmann transport, 4 runs (9 atoms): from 7 s (6 bands, 63 irreducible k-points) to 12 s (7 bands, 884 irreducible k-points) on 4 vCPUs (AMD EPYC), summing to 34 s.", "Together these used 40 vCPU-minutes."]}}